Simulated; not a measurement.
{"formula": "BaIr2Zn", "space_group": "R-3m", "property": "plasma frequency and Fermi velocity", "method": {"name": "r²SCAN", "program": "The DFT code and BoltzTraP2 26.3.1", "known_error": "In our tests on 28 metals, its plasma frequencies missed the measured ones by 13% in the median and were mostly too high, most of all in the magnets Fe and FeSn, at 1.7 and 2.6 times the measured."}, "notes": ["BoltzTraP2 interpolated the bands from 638 irreducible k-points. The sums over the Fermi surface are at 300 K, without spin–orbit coupling. The plasma frequency is Drude's, unscreened. All electrons are taken to have one mean free path λ, which isn't calculated. Correlations that make electrons heavier are left out."], "caution": "The crystal's structure or ground state is in some doubt; see the notes after the results.", "values": {"plasma_frequency_eV": 2.4, "rms_fermi_velocity_1e5_m_per_s": 2.72, "resistivity_times_mean_free_path_1e-16_ohm_m2": 30.7, "lowest_plasma_frequency_eV": 1.17, "highest_plasma_frequency_eV": 2.82, "resistivity_times_mean_free_path_along_best_axis_1e-16_ohm_m2": 21.5, "resistivity_times_mean_free_path_along_worst_axis_1e-16_ohm_m2": 215}, "structure": {"cell": {"a": 4.447, "c": 16.882}, "sites": [["Ba", "3a", 0, 0, 0], ["Ir", "6c", 0, 0, 0.1753], ["Zn", "3b", 0, 0, 0.5]], "relaxed_in": "r²SCAN", "starting_structure": "a calculated one from the Alexandria database"}, "ground_state": {"method": "r²SCAN", "program": "dft", "energy_above_hull_meV_per_atom": 37, "magnetic_order": "none"}, "notes_on_the_results": {"notes": ["The plasma frequency is 2.82 eV in the ab plane and 1.17 along c, with a root mean square of 2.40. On their own k-mesh, these sums have 0.71 states per eV and atom at the Fermi level.", "The resistivity times λ is 21.5 × 10⁻¹⁶ Ω m² in the ab plane and 215 along c, with a harmonic mean of 30.7.", "The remaining notes are on the crystal's structure and ground state.", "Another structure of this formula, one from Alexandria in space group R3m, lies 9 meV per atom below the crystal."]}, "run_times": {"this_property": ["r²SCAN single point with band energies, 4 runs (4 atoms, 500 k-points): from 11 s (bands at 98 k-points) to 15 s (bands at 320 k-points) on 4 vCPUs (AMD EPYC), summing to 52 s.", "r²SCAN single point with band energies (4 atoms, 500 k-points, bands at 638 k-points): 7 s on 16 vCPUs (AMD EPYC).", "BoltzTraP2, band interpolation and Boltzmann transport, 3 runs (4 atoms, 3 bands): from 5 s (98 irreducible k-points) to 8 s (638 irreducible k-points) on 4 vCPUs, summing to 18 s.", "Together these used 6.5 vCPU-minutes."]}}